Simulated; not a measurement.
{"formula": "CoNi2Ir8", "space_group": "C2/m", "property": "altermagnetism and spin splitting", "method": {"name": "r²SCAN", "program": "dft", "known_error": "Its classing of a given order agreed with a second analysis for all 137 antiferromagnets in our tests, so it is as sure as the calculated order and structure."}, "notes": ["In the calculated order, spins are opposed in all of the Ni–Ni pairs at 2.67 Å and in all of the Co–Ni pairs at 3.73 Å. The real crystal's pattern can be another.", "The values leave out spin–orbit coupling.", "The remaining notes are on the crystal's structure and ground state.", "r²SCAN puts the magnetic metals Cr, Fe and Co too low in energy beside many of their compounds, so one that has been made can seem unstable, most of all where that element is among its competing phases.", "r²SCAN can give a metal moments that are too large, or that the real one lacks, and can choose the wrong order."], "structure": {"cell": {"a": 13.54, "b": 3.778, "c": 5.971, "beta": 105.71}, "sites": [["Co", "2a", 0, 0, 0], ["Ni", "4i", 0.2715, 0, 0.3628], ["Ir", "4i", 0.093, 0, 0.4564], ["Ir", "4i", 0.181, 0, 0.9068], ["Ir", "4i", 0.3614, 0, 0.8145], ["Ir", "4i", 0.4553, 0, 0.268]], "relaxed_in": "r²SCAN", "starting_structure": "a calculated one from the Alexandria database"}, "values": {"is_altermagnet": false, "largest_spin_moment_within_a_sphere_μB": 1.96}, "ground_state": {"method": "r²SCAN", "program": "dft", "energy_above_hull_meV_per_atom": 27, "magnetic_order": "antiferromagnetic"}, "notes_on_the_results": {"notes": ["It isn't an altermagnet, since a translation takes one spin's atoms to the other's, which makes the two spins' bands the same at every k-point. None of the orders that were searched is one."]}}